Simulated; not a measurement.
{"material": "amorphous Al₀.₆Be₀.₄O₁.₃ on 4H-SiC", "family": "amorphous insulators on GaN and silicon carbide", "design": {"channel": "4H-SiC", "host": "Al", "guest": "Be", "share": 0.4, "nitrogen": 0}, "what": "one periodic stack of amorphous Al₀.₆Be₀.₄O₁.₃ and 4H-SiC(0001), with two interfaces", "formula": "Al32Be21C120H24O81Si120", "method": "Quenched from the melt with the learned potential PET-MAD, and partly relaxed in r²SCAN with the channel's inner planes held. The barriers use this stack's line-up, HSE06 edges for the channel, and dielectric-dependent PBE0 edges for the vibrating glass. The channel is two mirrored halves, whose backs are capped with hydrogen and face each other across a gap.", "check_against_measurements": {"summary": "Barriers for holes were compared with 18 photoemission values from three groups, mostly of simple oxides on GaN. A change of insulator within one group's values was 0.63 eV off, against 1.03 eV for predicting no change, but among the metal oxides alone it was hardly better than predicting no change. Barriers for electrons failed the same check (1.6 eV off, no better than no change), and oxynitrides, the interface's own dipole and the other properties are unchecked.", "properties": {"barrier for holes": {"bar": "missed, with an error in a change of 0.63 eV, where 0.5 was allowed and predicting no change gives 1.03", "least_change_taken_as_resolved": "0.65 eV"}}, "failed": {"barrier for electrons": "an error in a change of 1.63 eV, against a bar of 0.50 and 1.60 for predicting no change"}}, "known_limit": "Against 12 measured cases on GaN and SiC, ten of this method's conduction edges were within about 0.8 eV, as often high as low. MgO's was about 3 eV too low, and that of an oxide of Al and Ti 1.5 eV too high. So a change in the barrier for electrons between insulators was no better than predicting none.", "caveats": ["By our own rule, a cell is partly crystallised if its cations' strongest Bragg peak is over half a perfect crystal's. Glassy ones have 0.15 to 0.4 of it, and some lie between.", "The hybrid's gaps of these glasses can miss those of real films by about 2 eV either way. Silica's is 9.9 eV against a measured 8.9 (Afanas'ev and Stesmans, 2000), and MgO's barriers on GaN are 2.3 eV for holes and 0.1 for electrons, against a measured 1.2 and 2.8 (Supardan and colleagues, 2019)."], "against_photoemission": "This very pair wasn't compared. In the check's Al₂O₃ on 4H-SiC, the insulator's conduction edge over the channel's valence edge is 0.82 eV below one group's measured value, and the barrier for holes is 0.71 eV above one group's measured value. This design may miss by another amount.", "quench_ps": 13.8, "partly_crystallised": false, "strongest_bragg_peak_of_the_cations": 0.156, "barriers_ev": {"electrons": 1.149, "holes": 3.367}, "r2scan_gap_at_one_k_point_ev": 2.507, "largest_force_left_ev_angstrom": 0.132, "structure_from_learned_potential": {"lattice_angstrom": [[9.228, 5.328, 0.0], [-9.228, 5.328, 0.0], [0.0, 0.0, 44.366]], "sites_fractional": [["Si", 0.0068, 0.4978, 0.6201], ["Si", 0.1689, 0.8317, 0.6186], ["Si", 0.007, 0.0014, 0.6161], ["Si", 0.165, 0.3273, 0.6165], ["Si", 0.3288, 0.6663, 0.6187], ["Si", 0.3391, 0.1753, 0.6171], ["Si", 0.5059, 0.5028, 0.6191], ["Si", 0.6631, 0.8312, 0.6192], ["Si", 0.5014, 0.9972, 0.6199], ["Si", 0.6699, 0.3347, 0.6187], ["Si", 0.8364, 0.6712, 0.6163], ["Si", 0.8344, 0.1664, 0.6177], ["C", 0.1654, 0.6654, 0.6032], ["C", 0.3368, 0.003, 0.6054], ["C", 0.1695, 0.1665, 0.6019], ["C", 0.3347, 0.4991, 0.6055], ["C", 0.4993, 0.832, 0.6042], ["C", 0.5058, 0.3382, 0.6036], ["C", 0.667, 0.668, 0.6036], ["C", 0.8341, 0.9972, 0.6048], ["C", 0.666, 0.1653, 0.6045], ["C", 0.8385, 0.5016, 0.6055], ["C", 0.0044, 0.8344, 0.603], ["C", 0.0011, 0.3319, 0.6033], ["Si", 0.1659, 0.6661, 0.5612], ["Si", 0.3343, 0.0004, 0.5618], ["Si", 0.167, 0.1666, 0.5601], ["Si", 0.3337, 0.5001, 0.5617], ["Si", 0.4997, 0.8332, 0.5615], ["Si", 0.5012, 0.3344, 0.561], ["Si", 0.666, 0.6668, 0.561], ["Si", 0.8329, 0.9991, 0.5614], ["Si", 0.6658, 0.166, 0.5615], ["Si", 0.8348, 0.5002, 0.5618], ["Si", 0.0011, 0.8333, 0.5606], ["Si", 0.0002, 0.3335, 0.5609], ["C", 0.1667, 0.5, 0.5469], ["C", 0.3333, 0.8333, 0.5469], ["C", 0.1667, 1.0, 0.5469], ["C", 0.3333, 0.3333, 0.5469], ["C", 0.5, 0.6667, 0.5469], ["C", 0.5, 0.1667, 0.5469], ["C", 0.6667, 0.5, 0.5469], ["C", 0.8333, 0.8333, 0.5469], ["C", 0.6667, 1.0, 0.5469], ["C", 0.8333, 0.3333, 0.5469], ["C", 0.0, 0.6667, 0.5469], ["C", 0.0, 0.1667, 0.5469], ["Si", 0.1667, 0.5, 0.5042], ["Si", 0.3333, 0.8333, 0.5042], ["Si", 0.1667, 1.0, 0.5042], ["Si", 0.3333, 0.3333, 0.5042], ["Si", 0.5, 0.6667, 0.5042], ["Si", 0.5, 0.1667, 0.5042], ["Si", 0.6667, 0.5, 0.5042], ["Si", 0.8333, 0.8333, 0.5042], ["Si", 0.6667, 1.0, 0.5042], ["Si", 0.8333, 0.3333, 0.5042], ["Si", 0.0, 0.6667, 0.5042], ["Si", 0.0, 0.1667, 0.5042], ["C", 0.1667, 0.6667, 0.49], ["C", 0.3333, 0.0, 0.49], ["C", 0.1667, 0.1667, 0.49], ["C", 0.3333, 0.5, 0.49], ["C", 0.5, 0.8333, 0.49], ["C", 0.5, 0.3333, 0.49], ["C", 0.6667, 0.6667, 0.49], ["C", 0.8333, 0.0, 0.49], ["C", 0.6667, 0.1667, 0.49], ["C", 0.8333, 0.5, 0.49], ["C", 0.0, 0.8333, 0.49], ["C", 0.0, 0.3333, 0.49], ["Si", 0.1667, 0.6667, 0.4474], ["Si", 0.3333, 0.0, 0.4474], ["Si", 0.1667, 0.1667, 0.4474], ["Si", 0.3333, 0.5, 0.4474], ["Si", 0.5, 0.8333, 0.4474], ["Si", 0.5, 0.3333, 0.4474], ["Si", 0.6667, 0.6667, 0.4474], ["Si", 0.8333, 0.0, 0.4474], ["Si", 0.6667, 0.1667, 0.4474], ["Si", 0.8333, 0.5, 0.4474], ["Si", 0.0, 0.8333, 0.4474], ["Si", 0.0, 0.3333, 0.4474], ["C", 1.0, 0.5, 0.4334], ["C", 0.1667, 0.8333, 0.4334], ["C", 0.0, 0.0, 0.4334], ["C", 0.1667, 0.3333, 0.4334], ["C", 0.3333, 0.6667, 0.4334], ["C", 0.3333, 0.1667, 0.4334], ["C", 0.5, 0.5, 0.4334], ["C", 0.6667, 0.8333, 0.4334], ["C", 0.5, 1.0, 0.4334], ["C", 0.6667, 0.3333, 0.4334], ["C", 0.8333, 0.6667, 0.4334], ["C", 0.8333, 0.1667, 0.4334], ["Si", 1.0, 0.5, 0.3907], ["Si", 0.1667, 0.8333, 0.3907], ["Si", 0.0, 0.0, 0.3907], ["Si", 0.1667, 0.3333, 0.3907], ["Si", 0.3333, 0.6667, 0.3907], ["Si", 0.3333, 0.1667, 0.3907], ["Si", 0.5, 0.5, 0.3907], ["Si", 0.6667, 0.8333, 0.3907], ["Si", 0.5, 1.0, 0.3907], ["Si", 0.6667, 0.3333, 0.3907], ["Si", 0.8333, 0.6667, 0.3907], ["Si", 0.8333, 0.1667, 0.3907], ["C", 0.1667, 0.6667, 0.3765], ["C", 0.3333, 0.0, 0.3765], ["C", 0.1667, 0.1667, 0.3765], ["C", 0.3333, 0.5, 0.3765], ["C", 0.5, 0.8333, 0.3765], ["C", 0.5, 0.3333, 0.3765], ["C", 0.6667, 0.6667, 0.3765], ["C", 0.8333, 0.0, 0.3765], ["C", 0.6667, 0.1667, 0.3765], ["C", 0.8333, 0.5, 0.3765], ["C", 0.0, 0.8333, 0.3765], ["C", 0.0, 0.3333, 0.3765], ["H", 0.1667, 0.6667, 0.3523], ["H", 0.3333, 0.0, 0.3523], ["H", 0.1667, 0.1667, 0.3523], ["H", 0.3333, 0.5, 0.3523], ["H", 0.5, 0.8333, 0.3523], ["H", 0.5, 0.3333, 0.3523], ["H", 0.6667, 0.6667, 0.3523], ["H", 0.8333, 0.0, 0.3523], ["H", 0.6667, 0.1667, 0.3523], ["H", 0.8333, 0.5, 0.3523], ["H", 0.0, 0.8333, 0.3523], ["H", 0.0, 0.3333, 0.3523], ["Si", 0.0045, 0.507, 0.0009], ["Si", 0.1653, 0.8401, 0.0003], ["Si", 0.9975, 0.0056, 0.9996], ["Si", 0.17, 0.3468, 0.9984], ["Si", 0.3375, 0.6788, 0.9972], ["Si", 0.3307, 0.1684, 0.999], ["Si", 0.4995, 0.5098, 0.0011], ["Si", 0.6698, 0.8358, 0.0015], ["Si", 0.5027, 0.0039, 0.0002], ["Si", 0.6697, 0.3367, 0.0002], ["Si", 0.8318, 0.6712, 0.0021], ["Si", 0.8334, 0.1677, 1.0], ["C", 0.1705, 0.6747, 0.0139], ["C", 0.3346, 0.0033, 0.0136], ["C", 0.1659, 0.174, 0.0128], ["C", 0.3323, 0.5092, 0.014], ["C", 0.5023, 0.8376, 0.0135], ["C", 0.5001, 0.3371, 0.0126], ["C", 0.668, 0.6707, 0.0161], ["C", 0.8341, 0.0038, 0.0147], ["C", 0.668, 0.17, 0.0144], ["C", 0.8354, 0.5043, 0.0143], ["C", 0.9996, 0.8396, 0.0145], ["C", 0.9998, 0.3369, 0.0132], ["Si", 0.168, 0.6682, 0.0566], ["Si", 0.3335, 0.0004, 0.0565], ["Si", 0.1664, 0.1684, 0.0561], ["Si", 0.3327, 0.5019, 0.0565], ["Si", 0.4997, 0.8333, 0.0565], ["Si", 0.4998, 0.3337, 0.0561], ["Si", 0.6669, 0.6673, 0.0577], ["Si", 0.8338, 0.0007, 0.0571], ["Si", 0.6668, 0.167, 0.0569], ["Si", 0.8336, 0.5004, 0.057], ["Si", 0.0, 0.8347, 0.057], ["Si", 0.0002, 0.3338, 0.0564], ["C", 0.1667, 0.5, 0.0708], ["C", 0.3333, 0.8333, 0.0708], ["C", 0.1667, 1.0, 0.0708], ["C", 0.3333, 0.3333, 0.0708], ["C", 0.5, 0.6667, 0.0708], ["C", 0.5, 0.1667, 0.0708], ["C", 0.6667, 0.5, 0.0708], ["C", 0.8333, 0.8333, 0.0708], ["C", 0.6667, 1.0, 0.0708], ["C", 0.8333, 0.3333, 0.0708], ["C", 0.0, 0.6667, 0.0708], ["C", 0.0, 0.1667, 0.0708], ["Si", 0.1667, 0.5, 0.1135], ["Si", 0.3333, 0.8333, 0.1135], ["Si", 0.1667, 1.0, 0.1135], ["Si", 0.3333, 0.3333, 0.1135], ["Si", 0.5, 0.6667, 0.1135], ["Si", 0.5, 0.1667, 0.1135], ["Si", 0.6667, 0.5, 0.1135], ["Si", 0.8333, 0.8333, 0.1135], ["Si", 0.6667, 1.0, 0.1135], ["Si", 0.8333, 0.3333, 0.1135], ["Si", 0.0, 0.6667, 0.1135], ["Si", 0.0, 0.1667, 0.1135], ["C", 0.1667, 0.6667, 0.1277], ["C", 0.3333, 0.0, 0.1277], ["C", 0.1667, 0.1667, 0.1277], ["C", 0.3333, 0.5, 0.1277], ["C", 0.5, 0.8333, 0.1277], ["C", 0.5, 0.3333, 0.1277], ["C", 0.6667, 0.6667, 0.1277], ["C", 0.8333, 0.0, 0.1277], ["C", 0.6667, 0.1667, 0.1277], ["C", 0.8333, 0.5, 0.1277], ["C", 0.0, 0.8333, 0.1277], ["C", 0.0, 0.3333, 0.1277], ["Si", 0.1667, 0.6667, 0.1703], ["Si", 0.3333, 0.0, 0.1703], ["Si", 0.1667, 0.1667, 0.1703], ["Si", 0.3333, 0.5, 0.1703], ["Si", 0.5, 0.8333, 0.1703], ["Si", 0.5, 0.3333, 0.1703], ["Si", 0.6667, 0.6667, 0.1703], ["Si", 0.8333, 0.0, 0.1703], ["Si", 0.6667, 0.1667, 0.1703], ["Si", 0.8333, 0.5, 0.1703], ["Si", 0.0, 0.8333, 0.1703], ["Si", 0.0, 0.3333, 0.1703], ["C", 1.0, 0.5, 0.1843], ["C", 0.1667, 0.8333, 0.1843], ["C", 0.0, 0.0, 0.1843], ["C", 0.1667, 0.3333, 0.1843], ["C", 0.3333, 0.6667, 0.1843], ["C", 0.3333, 0.1667, 0.1843], ["C", 0.5, 0.5, 0.1843], ["C", 0.6667, 0.8333, 0.1843], ["C", 0.5, 1.0, 0.1843], ["C", 0.6667, 0.3333, 0.1843], ["C", 0.8333, 0.6667, 0.1843], ["C", 0.8333, 0.1667, 0.1843], ["Si", 1.0, 0.5, 0.227], ["Si", 0.1667, 0.8333, 0.227], ["Si", 0.0, 0.0, 0.227], ["Si", 0.1667, 0.3333, 0.227], ["Si", 0.3333, 0.6667, 0.227], ["Si", 0.3333, 0.1667, 0.227], ["Si", 0.5, 0.5, 0.227], ["Si", 0.6667, 0.8333, 0.227], ["Si", 0.5, 1.0, 0.227], ["Si", 0.6667, 0.3333, 0.227], ["Si", 0.8333, 0.6667, 0.227], ["Si", 0.8333, 0.1667, 0.227], ["C", 0.1667, 0.6667, 0.2412], ["C", 0.3333, 0.0, 0.2412], ["C", 0.1667, 0.1667, 0.2412], ["C", 0.3333, 0.5, 0.2412], ["C", 0.5, 0.8333, 0.2412], ["C", 0.5, 0.3333, 0.2412], ["C", 0.6667, 0.6667, 0.2412], ["C", 0.8333, 0.0, 0.2412], ["C", 0.6667, 0.1667, 0.2412], ["C", 0.8333, 0.5, 0.2412], ["C", 0.0, 0.8333, 0.2412], ["C", 0.0, 0.3333, 0.2412], ["H", 0.1667, 0.6667, 0.2653], ["H", 0.3333, 0.0, 0.2653], ["H", 0.1667, 0.1667, 0.2653], ["H", 0.3333, 0.5, 0.2653], ["H", 0.5, 0.8333, 0.2653], ["H", 0.5, 0.3333, 0.2653], ["H", 0.6667, 0.6667, 0.2653], ["H", 0.8333, 0.0, 0.2653], ["H", 0.6667, 0.1667, 0.2653], ["H", 0.8333, 0.5, 0.2653], ["H", 0.0, 0.8333, 0.2653], ["H", 0.0, 0.3333, 0.2653], ["Be", 0.9444, 0.8553, 0.6688], ["O", 0.3131, 0.5136, 0.916], ["Al", 0.8937, 0.203, 0.8326], ["O", 0.5461, 0.606, 0.8679], ["Be", 0.7604, 0.0434, 0.8864], ["Al", 0.6886, 0.6908, 0.6787], ["O", 0.5198, 0.3657, 0.7078], ["O", 0.8313, 0.1639, 0.6536], ["O", 0.3376, 0.7037, 0.9593], ["Be", 0.1167, 0.6064, 0.7596], ["Be", 0.2953, 0.0831, 0.7128], ["O", 0.2426, 0.8937, 0.8621], ["O", 0.4391, 0.7888, 0.7009], ["Be", 0.5811, 0.9019, 0.6811], ["O", 0.0001, 0.3059, 0.7059], ["O", 0.5248, 0.5139, 0.6571], ["Al", 0.8584, 0.5859, 0.8485], ["O", 0.2916, 0.4208, 0.8084], ["O", 0.4545, 0.8555, 0.8238], ["Al", 0.1359, 0.3511, 0.7857], ["O", 0.4983, 0.1331, 0.8613], ["Al", 0.721, 0.7669, 0.8749], ["O", 0.9979, 0.5539, 0.7346], ["Al", 0.9903, 0.6694, 0.9467], ["O", 0.0631, 0.4696, 0.7794], ["Be", 0.376, 0.0208, 0.8815], ["O", 0.0384, 0.2006, 0.8115], ["O", 0.8366, 0.7045, 0.6527], ["Be", 0.271, 0.3737, 0.9338], ["O", 0.3693, 0.9731, 0.9149], ["O", 0.199, 0.2214, 0.9185], ["O", 0.5186, 0.0092, 0.9629], ["Be", 0.4274, 0.6388, 0.7028], ["O", 0.1791, 0.3814, 0.9617], ["O", 0.7214, 0.0928, 0.8146], ["O", 0.4268, 0.7865, 0.8912], ["O", 0.7968, 0.1863, 0.868], ["O", 0.0475, 0.4499, 0.904], ["O", 0.1436, 0.6993, 0.9203], ["O", 0.7745, 0.5648, 0.7073], ["O", 0.851, 0.8358, 0.696], ["O", 0.3895, 0.3037, 0.8471], ["O", 0.003, 0.7937, 0.7399], ["Al", 0.8841, 0.3599, 0.7415], ["Al", 0.1739, 0.5442, 0.9357], ["O", 0.9873, 0.008, 0.9615], ["Be", 0.6262, 0.9485, 0.8334], ["Al", 0.6468, 0.1672, 0.7888], ["O", 0.6844, 0.3243, 0.9632], ["O", 0.0349, 0.0068, 0.6536], ["Al", 0.6795, 0.2595, 0.8723], ["O", 0.023, 0.4794, 0.6566], ["Be", 0.9208, 0.4525, 0.8009], ["Al", 0.6714, 0.4613, 0.7921], ["Be", 0.6159, 0.5201, 0.7253], ["O", 0.6008, 0.4974, 0.9201], ["Al", 0.676, 0.1565, 0.943], ["Be", 0.0094, 0.575, 0.8999], ["O", 0.2382, 0.1876, 0.7009], ["Al", 0.1337, 0.4283, 0.6779], ["O", 0.8842, 0.7624, 0.8617], ["Al", 0.8185, 0.1923, 0.6906], ["O", 0.1126, 0.313, 0.8632], ["O", 0.8294, 0.6686, 0.9645], ["O", 0.4942, 0.9702, 0.6574], ["O", 0.1141, 0.0777, 0.86], ["Al", 0.6567, 0.6506, 0.9423], ["Al", 0.1993, 0.8848, 0.7434], ["Be", 0.5332, 0.4676, 0.8486], ["Al", 0.4297, 0.8157, 0.7826], ["O", 0.7407, 0.8547, 0.7533], ["O", 0.5635, 0.9937, 0.7668], ["Al", 0.076, 0.1738, 0.8889], ["O", 0.6735, 0.2589, 0.9115], ["O", 0.9056, 0.0688, 0.9042], ["Al", 0.385, 0.3661, 0.6838], ["Al", 0.3228, 0.832, 0.6764], ["O", 0.0212, 0.5289, 0.964], ["Al", 0.7132, 0.0036, 0.744], ["O", 0.2623, 0.5981, 0.8555], ["O", 0.3055, 0.4809, 0.6958], ["O", 0.9492, 0.3876, 0.8305], ["O", 0.855, 0.5577, 0.8088], ["O", 0.6696, 0.3371, 0.655], ["Be", 0.4723, 0.2259, 0.8363], ["Al", 0.209, 0.2633, 0.8358], ["Be", 0.1762, 0.162, 0.738], ["O", 0.5053, 0.5437, 0.9661], ["Be", 0.4492, 0.5409, 0.8002], ["O", 0.1398, 0.8398, 0.9633], ["O", 0.7011, 0.0158, 0.7045], ["Al", 0.3935, 0.6068, 0.8833], ["O", 0.2552, 0.0703, 0.7477], ["O", 0.0149, 0.6022, 0.8649], ["O", 0.0072, 0.0645, 0.7327], ["O", 0.6468, 0.8174, 0.6571], ["O", 0.5564, 0.2544, 0.8055], ["O", 0.2493, 0.7684, 0.7657], ["Be", 0.9207, 0.6376, 0.7252], ["Al", 0.8996, 0.8829, 0.733], ["Be", 0.0112, 0.2115, 0.735], ["O", 0.2851, 0.9311, 0.7071], ["O", 0.6427, 0.5508, 0.7599], ["O", 0.4785, 0.6773, 0.7779], ["O", 0.7557, 0.2961, 0.7107], ["O", 0.3073, 0.1473, 0.963], ["O", 0.1664, 0.298, 0.7514], ["Al", 0.4612, 0.8806, 0.928], ["O", 0.1552, 0.3015, 0.654], ["Al", 0.0764, 0.9015, 0.8712], ["O", 0.7752, 0.3491, 0.7747], ["Be", 0.1696, 0.153, 0.6671], ["Be", 0.6113, 0.6888, 0.7564], ["Al", 0.3293, 0.7874, 0.8562], ["Be", 0.2086, 0.8662, 0.9237], ["Al", 0.6816, 0.3865, 0.6918], ["O", 0.86, 0.183, 0.7522], ["O", 0.5755, 0.5253, 0.8152], ["O", 0.3068, 0.6682, 0.6547], ["O", 0.7387, 0.7932, 0.9145], ["Al", 0.0753, 0.4649, 0.8632], ["O", 0.1034, 0.9249, 0.9119], ["O", 0.6564, 0.0007, 0.919], ["Al", 0.7031, 0.4228, 0.927], ["O", 0.6854, 0.8321, 0.9647], ["O", 0.3328, 0.2081, 0.6532], ["O", 0.8197, 0.1471, 0.9628], ["Al", 0.1533, 0.0642, 0.9401], ["O", 0.6942, 0.4277, 0.86], ["O", 0.1731, 0.8287, 0.6552], ["O", 0.7044, 0.9147, 0.8596], ["O", 0.8769, 0.5614, 0.9176], ["Al", 0.8057, 0.9674, 0.9369], ["O", 0.5733, 0.6406, 0.7131]]}, "structure_after_r2scan": {"lattice_angstrom": [[9.228, 5.328, 0.0], [-9.228, 5.328, 0.0], [0.0, 0.0, 44.366]], "sites_fractional": [["Si", 0.006, 0.4949, 0.6201], ["Si", 0.1676, 0.8288, 0.6183], ["Si", 0.0045, 0.9978, 0.6159], ["Si", 0.163, 0.3238, 0.6163], ["Si", 0.3281, 0.6639, 0.6181], ["Si", 0.3372, 0.1718, 0.6169], ["Si", 0.5039, 0.4994, 0.6187], ["Si", 0.6617, 0.828, 0.6187], ["Si", 0.5002, 0.9942, 0.6196], ["Si", 0.6681, 0.3313, 0.6185], ["Si", 0.8346, 0.6676, 0.616], ["Si", 0.8327, 0.1635, 0.6176], ["C", 0.1641, 0.6626, 0.6029], ["C", 0.3357, 0.0007, 0.6053], ["C", 0.1677, 0.1632, 0.6018], ["C", 0.333, 0.496, 0.6054], ["C", 0.4987, 0.8298, 0.6038], ["C", 0.5043, 0.335, 0.6035], ["C", 0.6655, 0.6649, 0.6034], ["C", 0.8328, 0.995, 0.6047], ["C", 0.665, 0.1628, 0.6044], ["C", 0.8373, 0.4987, 0.6055], ["C", 0.0027, 0.8312, 0.6029], ["C", 0.9995, 0.3288, 0.6032], ["Si", 0.1655, 0.6656, 0.5611], ["Si", 0.3342, 0.0001, 0.5617], ["Si", 0.1666, 0.166, 0.5601], ["Si", 0.3334, 0.4996, 0.5617], ["Si", 0.4997, 0.8329, 0.5613], ["Si", 0.501, 0.3339, 0.561], ["Si", 0.6657, 0.6663, 0.5609], ["Si", 0.8328, 0.9987, 0.5614], ["Si", 0.6656, 0.1655, 0.5615], ["Si", 0.8348, 0.4998, 0.5618], ["Si", 0.0009, 0.8329, 0.5606], ["Si", 0.9999, 0.333, 0.561], ["C", 0.1667, 0.5, 0.5469], ["C", 0.3333, 0.8333, 0.5469], ["C", 0.1667, 1.0, 0.5469], ["C", 0.3333, 0.3333, 0.5469], ["C", 0.5, 0.6667, 0.5469], ["C", 0.5, 0.1667, 0.5469], ["C", 0.6667, 0.5, 0.5469], ["C", 0.8333, 0.8333, 0.5469], ["C", 0.6667, 1.0, 0.5469], ["C", 0.8333, 0.3333, 0.5469], ["C", 0.0, 0.6667, 0.5469], ["C", 0.0, 0.1667, 0.5469], ["Si", 0.1667, 0.5, 0.5042], ["Si", 0.3333, 0.8333, 0.5042], ["Si", 0.1667, 1.0, 0.5042], ["Si", 0.3333, 0.3333, 0.5042], ["Si", 0.5, 0.6667, 0.5042], ["Si", 0.5, 0.1667, 0.5042], ["Si", 0.6667, 0.5, 0.5042], ["Si", 0.8333, 0.8333, 0.5042], ["Si", 0.6667, 1.0, 0.5042], ["Si", 0.8333, 0.3333, 0.5042], ["Si", 0.0, 0.6667, 0.5042], ["Si", 0.0, 0.1667, 0.5042], ["C", 0.1667, 0.6667, 0.49], ["C", 0.3333, 0.0, 0.49], ["C", 0.1667, 0.1667, 0.49], ["C", 0.3333, 0.5, 0.49], ["C", 0.5, 0.8333, 0.49], ["C", 0.5, 0.3333, 0.49], ["C", 0.6667, 0.6667, 0.49], ["C", 0.8333, 0.0, 0.49], ["C", 0.6667, 0.1667, 0.49], ["C", 0.8333, 0.5, 0.49], ["C", 0.0, 0.8333, 0.49], ["C", 0.0, 0.3333, 0.49], ["Si", 0.1667, 0.6667, 0.4474], ["Si", 0.3333, 0.0, 0.4474], ["Si", 0.1667, 0.1667, 0.4474], ["Si", 0.3333, 0.5, 0.4474], ["Si", 0.5, 0.8333, 0.4474], ["Si", 0.5, 0.3333, 0.4474], ["Si", 0.6667, 0.6667, 0.4474], ["Si", 0.8333, 0.0, 0.4474], ["Si", 0.6667, 0.1667, 0.4474], ["Si", 0.8333, 0.5, 0.4474], ["Si", 0.0, 0.8333, 0.4474], ["Si", 0.0, 0.3333, 0.4474], ["C", 1.0, 0.5, 0.4334], ["C", 0.1667, 0.8333, 0.4334], ["C", 0.0, 0.0, 0.4334], ["C", 0.1667, 0.3333, 0.4334], ["C", 0.3333, 0.6667, 0.4334], ["C", 0.3333, 0.1667, 0.4334], ["C", 0.5, 0.5, 0.4334], ["C", 0.6667, 0.8333, 0.4334], ["C", 0.5, 1.0, 0.4334], ["C", 0.6667, 0.3333, 0.4334], ["C", 0.8333, 0.6667, 0.4334], ["C", 0.8333, 0.1667, 0.4334], ["Si", 1.0, 0.5, 0.3907], ["Si", 0.1667, 0.8333, 0.3907], ["Si", 0.0, 0.0, 0.3907], ["Si", 0.1667, 0.3333, 0.3907], ["Si", 0.3333, 0.6667, 0.3907], ["Si", 0.3333, 0.1667, 0.3907], ["Si", 0.5, 0.5, 0.3907], ["Si", 0.6667, 0.8333, 0.3907], ["Si", 0.5, 1.0, 0.3907], ["Si", 0.6667, 0.3333, 0.3907], ["Si", 0.8333, 0.6667, 0.3907], ["Si", 0.8333, 0.1667, 0.3907], ["C", 0.1667, 0.6667, 0.3765], ["C", 0.3333, 0.0, 0.3765], ["C", 0.1667, 0.1667, 0.3765], ["C", 0.3333, 0.5, 0.3765], ["C", 0.5, 0.8333, 0.3765], ["C", 0.5, 0.3333, 0.3765], ["C", 0.6667, 0.6667, 0.3765], ["C", 0.8333, 0.0, 0.3765], ["C", 0.6667, 0.1667, 0.3765], ["C", 0.8333, 0.5, 0.3765], ["C", 0.0, 0.8333, 0.3765], ["C", 0.0, 0.3333, 0.3765], ["H", 0.1667, 0.6667, 0.3523], ["H", 0.3333, 0.0, 0.3523], ["H", 0.1667, 0.1667, 0.3523], ["H", 0.3333, 0.5, 0.3523], ["H", 0.5, 0.8333, 0.3523], ["H", 0.5, 0.3333, 0.3523], ["H", 0.6667, 0.6667, 0.3523], ["H", 0.8333, 0.0, 0.3523], ["H", 0.6667, 0.1667, 0.3523], ["H", 0.8333, 0.5, 0.3523], ["H", 0.0, 0.8333, 0.3523], ["H", 0.0, 0.3333, 0.3523], ["Si", 0.0028, 0.5042, 0.0009], ["Si", 0.1636, 0.8372, 0.0], ["Si", 0.9962, 0.0033, 0.9996], ["Si", 0.1685, 0.3439, 0.9984], ["Si", 0.3362, 0.6763, 0.997], ["Si", 0.3292, 0.1661, 0.9989], ["Si", 0.4983, 0.5074, 0.0009], ["Si", 0.6683, 0.8336, 0.0013], ["Si", 0.5008, 0.0017, 0.0001], ["Si", 0.6678, 0.3342, 0.0001], ["Si", 0.8302, 0.6687, 0.002], ["Si", 0.8317, 0.1652, 0.9997], ["C", 0.1691, 0.6723, 0.0137], ["C", 0.333, 0.0012, 0.0134], ["C", 0.1647, 0.1719, 0.0127], ["C", 0.3313, 0.5068, 0.0139], ["C", 0.5011, 0.8356, 0.0134], ["C", 0.4988, 0.3352, 0.0124], ["C", 0.6667, 0.6686, 0.016], ["C", 0.8328, 0.002, 0.0146], ["C", 0.6666, 0.1679, 0.0142], ["C", 0.8339, 0.502, 0.0141], ["C", 0.9983, 0.8374, 0.0143], ["C", 0.9984, 0.3344, 0.013], ["Si", 0.1679, 0.6679, 0.0564], ["Si", 0.3332, 0.9999, 0.0564], ["Si", 0.1662, 0.168, 0.056], ["Si", 0.3325, 0.5016, 0.0563], ["Si", 0.4995, 0.8328, 0.0564], ["Si", 0.4995, 0.3333, 0.056], ["Si", 0.6668, 0.667, 0.0576], ["Si", 0.8335, 0.0004, 0.0569], ["Si", 0.6666, 0.1666, 0.0567], ["Si", 0.8333, 0.5, 0.0568], ["Si", 0.9997, 0.8343, 0.0569], ["Si", 0.9998, 0.3332, 0.0563], ["C", 0.1667, 0.5, 0.0708], ["C", 0.3333, 0.8333, 0.0708], ["C", 0.1667, 1.0, 0.0708], ["C", 0.3333, 0.3333, 0.0708], ["C", 0.5, 0.6667, 0.0708], ["C", 0.5, 0.1667, 0.0708], ["C", 0.6667, 0.5, 0.0708], ["C", 0.8333, 0.8333, 0.0708], ["C", 0.6667, 1.0, 0.0708], ["C", 0.8333, 0.3333, 0.0708], ["C", 0.0, 0.6667, 0.0708], ["C", 0.0, 0.1667, 0.0708], ["Si", 0.1667, 0.5, 0.1135], ["Si", 0.3333, 0.8333, 0.1135], ["Si", 0.1667, 1.0, 0.1135], ["Si", 0.3333, 0.3333, 0.1135], ["Si", 0.5, 0.6667, 0.1135], ["Si", 0.5, 0.1667, 0.1135], ["Si", 0.6667, 0.5, 0.1135], ["Si", 0.8333, 0.8333, 0.1135], ["Si", 0.6667, 1.0, 0.1135], ["Si", 0.8333, 0.3333, 0.1135], ["Si", 0.0, 0.6667, 0.1135], ["Si", 0.0, 0.1667, 0.1135], ["C", 0.1667, 0.6667, 0.1277], ["C", 0.3333, 0.0, 0.1277], ["C", 0.1667, 0.1667, 0.1277], ["C", 0.3333, 0.5, 0.1277], ["C", 0.5, 0.8333, 0.1277], ["C", 0.5, 0.3333, 0.1277], ["C", 0.6667, 0.6667, 0.1277], ["C", 0.8333, 0.0, 0.1277], ["C", 0.6667, 0.1667, 0.1277], ["C", 0.8333, 0.5, 0.1277], ["C", 0.0, 0.8333, 0.1277], ["C", 0.0, 0.3333, 0.1277], ["Si", 0.1667, 0.6667, 0.1703], ["Si", 0.3333, 0.0, 0.1703], ["Si", 0.1667, 0.1667, 0.1703], ["Si", 0.3333, 0.5, 0.1703], ["Si", 0.5, 0.8333, 0.1703], ["Si", 0.5, 0.3333, 0.1703], ["Si", 0.6667, 0.6667, 0.1703], ["Si", 0.8333, 0.0, 0.1703], ["Si", 0.6667, 0.1667, 0.1703], ["Si", 0.8333, 0.5, 0.1703], ["Si", 0.0, 0.8333, 0.1703], ["Si", 0.0, 0.3333, 0.1703], ["C", 1.0, 0.5, 0.1843], ["C", 0.1667, 0.8333, 0.1843], ["C", 0.0, 0.0, 0.1843], ["C", 0.1667, 0.3333, 0.1843], ["C", 0.3333, 0.6667, 0.1843], ["C", 0.3333, 0.1667, 0.1843], ["C", 0.5, 0.5, 0.1843], ["C", 0.6667, 0.8333, 0.1843], ["C", 0.5, 1.0, 0.1843], ["C", 0.6667, 0.3333, 0.1843], ["C", 0.8333, 0.6667, 0.1843], ["C", 0.8333, 0.1667, 0.1843], ["Si", 1.0, 0.5, 0.227], ["Si", 0.1667, 0.8333, 0.227], ["Si", 0.0, 0.0, 0.227], ["Si", 0.1667, 0.3333, 0.227], ["Si", 0.3333, 0.6667, 0.227], ["Si", 0.3333, 0.1667, 0.227], ["Si", 0.5, 0.5, 0.227], ["Si", 0.6667, 0.8333, 0.227], ["Si", 0.5, 1.0, 0.227], ["Si", 0.6667, 0.3333, 0.227], ["Si", 0.8333, 0.6667, 0.227], ["Si", 0.8333, 0.1667, 0.227], ["C", 0.1667, 0.6667, 0.2412], ["C", 0.3333, 0.0, 0.2412], ["C", 0.1667, 0.1667, 0.2412], ["C", 0.3333, 0.5, 0.2412], ["C", 0.5, 0.8333, 0.2412], ["C", 0.5, 0.3333, 0.2412], ["C", 0.6667, 0.6667, 0.2412], ["C", 0.8333, 0.0, 0.2412], ["C", 0.6667, 0.1667, 0.2412], ["C", 0.8333, 0.5, 0.2412], ["C", 0.0, 0.8333, 0.2412], ["C", 0.0, 0.3333, 0.2412], ["H", 0.1667, 0.6667, 0.2653], ["H", 0.3333, 0.0, 0.2653], ["H", 0.1667, 0.1667, 0.2653], ["H", 0.3333, 0.5, 0.2653], ["H", 0.5, 0.8333, 0.2653], ["H", 0.5, 0.3333, 0.2653], ["H", 0.6667, 0.6667, 0.2653], ["H", 0.8333, 0.0, 0.2653], ["H", 0.6667, 0.1667, 0.2653], ["H", 0.8333, 0.5, 0.2653], ["H", 0.0, 0.8333, 0.2653], ["H", 0.0, 0.3333, 0.2653], ["Be", 0.9368, 0.8483, 0.6686], ["O", 0.3082, 0.506, 0.9157], ["Al", 0.8831, 0.189, 0.8319], ["O", 0.54, 0.5964, 0.8672], ["Be", 0.754, 0.0344, 0.8861], ["Al", 0.6816, 0.6809, 0.6779], ["O", 0.5136, 0.354, 0.7073], ["O", 0.8276, 0.1585, 0.6535], ["O", 0.3354, 0.7004, 0.9587], ["Be", 0.1088, 0.5909, 0.7585], ["Be", 0.2901, 0.072, 0.7127], ["O", 0.2348, 0.882, 0.8618], ["O", 0.4356, 0.7798, 0.7007], ["Be", 0.5769, 0.8921, 0.6806], ["O", 0.9923, 0.2915, 0.7061], ["O", 0.522, 0.5082, 0.6568], ["Al", 0.85, 0.5732, 0.8481], ["O", 0.2822, 0.4074, 0.8077], ["O", 0.4468, 0.8429, 0.8233], ["Al", 0.1254, 0.335, 0.7854], ["O", 0.4902, 0.1205, 0.8608], ["Al", 0.7147, 0.757, 0.8747], ["O", 0.9927, 0.5412, 0.7331], ["Al", 0.9857, 0.662, 0.9464], ["O", 0.0479, 0.4492, 0.7772], ["Be", 0.3677, 0.0099, 0.8812], ["O", 0.0299, 0.1868, 0.8118], ["O", 0.8327, 0.6983, 0.6524], ["Be", 0.2647, 0.366, 0.9335], ["O", 0.3637, 0.9635, 0.9145], ["O", 0.1945, 0.2137, 0.9182], ["O", 0.5149, 0.005, 0.9627], ["Be", 0.4217, 0.6287, 0.7025], ["O", 0.176, 0.3765, 0.9615], ["O", 0.7113, 0.0797, 0.814], ["O", 0.422, 0.7778, 0.8908], ["O", 0.7884, 0.1762, 0.8675], ["O", 0.043, 0.4414, 0.9037], ["O", 0.1377, 0.6913, 0.9197], ["O", 0.7681, 0.5516, 0.7073], ["O", 0.8431, 0.8241, 0.6959], ["O", 0.3815, 0.2908, 0.8465], ["O", 0.9963, 0.78, 0.7396], ["Al", 0.8797, 0.3468, 0.7419], ["Al", 0.1689, 0.5364, 0.9355], ["O", 0.9855, 0.0047, 0.9614], ["Be", 0.6182, 0.9362, 0.833], ["Al", 0.6355, 0.1524, 0.7882], ["O", 0.6813, 0.3196, 0.963], ["O", 0.0305, 0.9999, 0.6536], ["Al", 0.6702, 0.2478, 0.8722], ["O", 0.0235, 0.4748, 0.6565], ["Be", 0.9099, 0.4371, 0.8003], ["Al", 0.6619, 0.4466, 0.7915], ["Be", 0.6098, 0.5079, 0.7248], ["O", 0.5985, 0.4938, 0.9196], ["Al", 0.6707, 0.1502, 0.9428], ["Be", 0.0035, 0.5648, 0.8995], ["O", 0.2325, 0.176, 0.7007], ["Al", 0.1242, 0.4139, 0.6783], ["O", 0.8773, 0.7513, 0.8613], ["Al", 0.8113, 0.1799, 0.6905], ["O", 0.112, 0.3054, 0.8636], ["O", 0.8268, 0.6643, 0.9643], ["O", 0.4927, 0.9656, 0.6572], ["O", 0.1059, 0.0657, 0.8597], ["Al", 0.6555, 0.6468, 0.9422], ["Al", 0.1931, 0.8715, 0.7428], ["Be", 0.5251, 0.455, 0.8481], ["Al", 0.4214, 0.8008, 0.7821], ["O", 0.7324, 0.84, 0.7528], ["O", 0.5538, 0.9786, 0.7662], ["Al", 0.0714, 0.164, 0.8887], ["O", 0.6657, 0.2506, 0.9114], ["O", 0.9004, 0.0627, 0.9039], ["Al", 0.3804, 0.3568, 0.6833], ["Al", 0.3208, 0.8259, 0.6758], ["O", 0.0187, 0.5242, 0.9639], ["Al", 0.7042, 0.9886, 0.7436], ["O", 0.256, 0.5882, 0.8552], ["O", 0.299, 0.4711, 0.6952], ["O", 0.9464, 0.3753, 0.8295], ["O", 0.8457, 0.5426, 0.8085], ["O", 0.6658, 0.3296, 0.6548], ["Be", 0.4626, 0.2115, 0.8357], ["Al", 0.2015, 0.2523, 0.8355], ["Be", 0.168, 0.1473, 0.7375], ["O", 0.5039, 0.5407, 0.9658], ["Be", 0.4406, 0.5267, 0.7997], ["O", 0.1362, 0.8339, 0.9628], ["O", 0.6957, 0.0036, 0.7042], ["Al", 0.3879, 0.5974, 0.8829], ["O", 0.248, 0.0569, 0.7475], ["O", 0.0057, 0.5878, 0.8644], ["O", 0.9994, 0.0494, 0.7321], ["O", 0.6432, 0.8106, 0.6566], ["O", 0.5445, 0.2389, 0.8047], ["O", 0.2411, 0.7528, 0.765], ["Be", 0.9148, 0.6244, 0.7245], ["Al", 0.8917, 0.8683, 0.7329], ["Be", 0.0015, 0.1947, 0.735], ["O", 0.2816, 0.921, 0.707], ["O", 0.6328, 0.5361, 0.7595], ["O", 0.4701, 0.6627, 0.7774], ["O", 0.7491, 0.2829, 0.7109], ["O", 0.3048, 0.1442, 0.9629], ["O", 0.157, 0.2812, 0.7513], ["Al", 0.4562, 0.872, 0.928], ["O", 0.149, 0.2926, 0.6537], ["Al", 0.0694, 0.8909, 0.8711], ["O", 0.7651, 0.3343, 0.7743], ["Be", 0.1653, 0.1449, 0.6669], ["Be", 0.6033, 0.6744, 0.7561], ["Al", 0.3231, 0.777, 0.8559], ["Be", 0.2033, 0.858, 0.9236], ["Al", 0.6759, 0.3735, 0.6918], ["O", 0.8513, 0.167, 0.7521], ["O", 0.5662, 0.5107, 0.8147], ["O", 0.3087, 0.6684, 0.654], ["O", 0.735, 0.7879, 0.9141], ["Al", 0.0691, 0.4528, 0.8628], ["O", 0.1002, 0.919, 0.9115], ["O", 0.6512, 0.9936, 0.9187], ["Al", 0.6969, 0.4154, 0.9268], ["O", 0.6839, 0.8282, 0.9645], ["O", 0.3299, 0.2049, 0.653], ["O", 0.8156, 0.1413, 0.9623], ["Al", 0.1508, 0.0582, 0.9401], ["O", 0.6858, 0.415, 0.8594], ["O", 0.1723, 0.8252, 0.6548], ["O", 0.6997, 0.9055, 0.8592], ["O", 0.8717, 0.5521, 0.9174], ["Al", 0.8025, 0.9644, 0.937], ["O", 0.5663, 0.6278, 0.7124]]}, "definitions": "The barrier for holes is the channel's valence edge less the insulator's, and that for electrons is the insulator's conduction edge less the channel's. By our own rule, the glass's valence edge passes over one filled level for every 20 anions, which in oxides usually puts it 0.2 to 0.7 eV under the highest, and with nitrogen can put it further. Its conduction edge passes over up to as many empty levels that are spread over fewer than ten atoms.", "run_times": ["r²SCAN and HSE06 on the channel's crystal (8 atoms): 8 s on 16 vCPUs (Intel Xeon).", "melt, quench and vibrations of the glass with PET-MAD, 6 runs (131 atoms): 3,506 to 3,653 s each on 4 vCPUs (AMD EPYC).", "r²SCAN relaxation of the glass in the DFT code, 6 runs (131 atoms): 141 to 347 s each on 16 vCPUs (AMD EPYC, Intel Xeon).", "levels of the glass in the DFT code, once with HSE06 and twice with dielectric-dependent PBE0, 6 runs (131 atoms): 194 to 247 s each on 16 vCPUs (AMD EPYC, Intel Xeon).", "melt and quench of the insulator on the channel with PET-MAD, 10 runs (302 atoms): 880 to 2,530 s each on 16 vCPUs (AMD EPYC, Intel Xeon).", "r²SCAN relaxation of the stack in the DFT code, 10 runs (398 atoms): 113 to 286 s each on 16 vCPUs (AMD EPYC, Intel Xeon)."]}